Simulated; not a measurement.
{"formula": "ThOS", "space_group": "P4/nmm", "property": "phonon spectrum", "method": {"name": "harmonic phonons by finite displacements in r²SCAN", "program": "The DFT code for the forces and phonopy 4.13 for the interpolation, with our own scripts for the force constants and sums", "known_error": "In our tests of r²SCAN on insulators without moments, the highest optical frequency at Γ, without any longitudinal shift, was typically 1.3% from the measured one (91 crystals) and the entropy at 298 K 1.2% (62), with nine in ten within about 6 and 4%, but one soft polar mode was 30% too low."}, "notes": ["The force constants are from frozen waves at 12 distinct wavevectors, on a superlattice that is at least 13 Å across.", "The LO–TO splitting is from Born charges and ε∞ found by perturbation theory with r²SCAN.", "The optical frequencies at Γ are without the shift of the longitudinal modes.", "The sums over the modes are given whether or not the crystal survives to each temperature, and leave out anharmonicity and thermal expansion.", "An instability between the calculated wavevectors could be missed, as could a weak one to a uniform strain.", "The Debye temperature is that of a Debye spectrum with the same mean frequency, and can lie far from the usual one, which rests on the sound waves.", "The dispersion's lines are in the reciprocal axes of the conventional cell, and run from Γ up to the wave that doubles the primitive cell. A point with * is interpolated, which is least sure for the lowest branches, and can make a real mode imaginary. At ζ = 0 the longitudinal modes have their shift for that direction.", "The vibrations are calculated without spin–orbit coupling, which can shift them with such heavy atoms.", "The remaining notes are on the crystal's structure and ground state.", "The gap in r²SCAN is typically 20 to 30% too narrow, by our tests.", "With spin–orbit coupling a gap in r²SCAN is usually too narrow, so it needn't be nearer the real one than the gap without."], "values": {"has_imaginary_modes": false, "highest_frequency_cm-1": 581, "optical_frequencies_at_gamma_cm-1": [92, 92, 169, 173, 173, 205, 231, 231, 281, 300, 300, 348, 445, 445, 484], "highest_longitudinal_frequency_at_gamma_cm-1": 580, "frequencies_at_zone_boundary_cm-1": {"Z": [48, 48, 85, 85, 89, 140, 177, 177, 224, 224, 280, 302, 302, 310, 348, 445, 445, 581], "R": [83, 83, 86, 86, 175, 175, 187, 187, 209, 209, 263, 263, 381, 381, 390, 390, 456, 456], "X": [85, 85, 100, 100, 159, 159, 210, 210, 210, 210, 255, 255, 381, 381, 390, 390, 461, 461], "M": [95, 95, 109, 109, 170, 170, 174, 174, 257, 257, 261, 261, 276, 276, 358, 358, 525, 525], "A": [98, 98, 108, 108, 172, 172, 187, 187, 243, 243, 247, 247, 276, 276, 359, 359, 516, 516]}, "dispersion_cm-1": {"(ζ, 0, 0)": {"ζ = 0": [0, 0, 0, 92, 92, 169, 173, 205, 231, 231, 231, 281, 300, 348, 444, 445, 445, 484], "ζ = 1/8*": [29, 32, 54, 92, 105, 164, 176, 208, 227, 230, 230, 282, 307, 349, 441, 442, 446, 481], "ζ = 1/4": [55, 57, 92, 100, 132, 152, 186, 215, 218, 226, 229, 280, 326, 355, 428, 430, 451, 474], "ζ = 3/8*": [75, 78, 90, 116, 149, 153, 198, 212, 214, 220, 238, 270, 352, 370, 407, 412, 456, 467], "ζ = 1/2": [85, 85, 100, 100, 159, 159, 210, 210, 210, 210, 255, 255, 381, 381, 390, 390, 461, 461]}, "(ζ, ζ, 0)": {"ζ = 0": [0, 0, 0, 92, 92, 169, 173, 205, 231, 231, 231, 281, 300, 348, 444, 445, 445, 484], "ζ = 1/8*": [40, 42, 75, 103, 107, 160, 173, 210, 222, 231, 236, 284, 295, 350, 428, 444, 457, 481], "ζ = 1/4": [70, 78, 112, 116, 135, 153, 172, 200, 226, 227, 246, 285, 289, 353, 378, 418, 487, 493], "ζ = 3/8*": [89, 101, 101, 115, 159, 167, 173, 181, 236, 247, 254, 277, 282, 312, 356, 380, 514, 515], "ζ = 1/2": [95, 95, 109, 109, 170, 170, 174, 174, 257, 257, 261, 261, 276, 276, 358, 358, 525, 525]}, "(0, 0, ζ)": {"ζ = 0": [0, 0, 0, 92, 92, 169, 173, 173, 231, 231, 281, 300, 300, 308, 348, 445, 445, 580], "ζ = 1/8*": [17, 17, 29, 92, 92, 166, 173, 173, 230, 230, 281, 300, 300, 309, 348, 445, 445, 580], "ζ = 1/4*": [32, 32, 56, 89, 89, 158, 175, 175, 227, 227, 281, 301, 301, 309, 348, 445, 445, 580], "ζ = 3/8*": [44, 44, 79, 86, 86, 147, 176, 176, 225, 225, 281, 302, 302, 310, 348, 445, 445, 581], "ζ = 1/2": [48, 48, 85, 85, 89, 140, 177, 177, 224, 224, 280, 302, 302, 310, 348, 445, 445, 581]}}, "density_of_states": {"bin_width_cm-1": 40, "percent_of_modes": [0, 6, 17, 6, 14, 12, 11, 5, 6, 7, 5, 5, 6, 0, 0]}, "mean_frequency_cm-1": 246, "mean_frequency_by_element_cm-1": {"Th": 117, "O": 388, "S": 233}, "debye_temperature_of_the_mean_frequency_K": 472, "widest_gap_cm-1": 0, "zero_point_energy_meV_per_atom": 45.7, "vibrational_free_energy_meV_per_atom": {"50 K": 45, "100 K": 43, "200 K": 29, "298 K": 6, "600 K": -104, "1000 K": -309}, "vibrational_entropy_J_per_K_mol_atoms": {"50 K": 2.2, "100 K": 7.7, "200 K": 18.3, "298 K": 26.5, "600 K": 42.6, "1000 K": 55.1}, "isochoric_heat_capacity_J_per_K_mol_atoms": {"50 K": 4.7, "100 K": 11.5, "200 K": 18.9, "298 K": 21.7, "600 K": 24.1, "1000 K": 24.6}, "isochoric_specific_heat_at_298_K_J_per_g_K": 0.233, "mean_on_site_force_constant_N_per_m": {"Th": 225, "O": 149, "S": 109}, "rms_displacement_along_one_axis_at_298_K_Å": {"Th": 0.062, "O": 0.074, "S": 0.077}, "rms_displacement_along_one_axis_at_0_K_Å": {"Th": 0.027, "O": 0.054, "S": 0.049}, "rms_displacement_by_axis_at_298_K_Å": {"Th": {"c": 0.065, "perpendicular to c": 0.06}, "O": {"c": 0.076, "perpendicular to c": 0.073}, "S": {"c": 0.073, "perpendicular to c": 0.079}}}, "measured": ["Measured: heat capacity 67.25 J/(mol K) (PbFCl type, 298.15 K).", "Measured: heat capacity 67.25 J/(mol K), or 22.42 J/(K·mol of atoms) (PbFCl type, 298.15 K).", "Measured: standard entropy 76.34 J/(mol K), or 25.45 J/(K·mol of atoms) (PbFCl type, 298.15 K, integrated measured heat capacity).", "Measured: standard entropy 76.34 J/(mol K) (PbFCl type, 298.15 K, integrated measured heat capacity)."], "structure": {"origin_choice": 2, "cell": {"a": 3.977, "c": 6.772}, "sites": [["Th", "2c", 0.25, 0.25, 0.1995], ["O", "2a", 0.75, 0.25, 0], ["S", "2c", 0.25, 0.25, 0.6393]], "relaxed_in": "r²SCAN", "starting_structure": "a measured one from the Crystallography Open Database"}, "ground_state": {"method": "r²SCAN", "program": "dft", "energy_above_hull_meV_per_atom": 0, "magnetic_order": "none"}, "notes_on_the_results": {"notes": ["The zone's boundary is listed only where a wave doubles the cell. The softest mode there has 93% of its kinetic energy on Th, and moves the atoms mostly perpendicular to c. Th moves furthest.", "The spectrum has no gap wider than 6 cm⁻¹."]}, "run_times": {"this_property": ["r²SCAN single point, 7 runs (6 atoms, 256 k-points): 10 to 22 s each on 4 vCPUs, summing to 2.1 min.", "r²SCAN single point, 31 runs: from 11 s (12 atoms, 128 k-points) to 34 s (24 atoms, 64 k-points) on 16 vCPUs (AMD EPYC), summing to 9.9 min.", "r²SCAN DFPT permittivity and Born charges with their ground state (6 atoms, 128 k-points, further k-points of its own for the field's response): 68 s on 4 vCPUs (Intel Xeon).", "phonopy, phonon spectrum and thermal properties from given force constants (6 atoms): 2 s on 4 vCPUs (AMD EPYC).", "phonopy, phonon density of states from given force constants (6 atoms): 2 s on 4 vCPUs (AMD EPYC).", "phonopy, phonon dispersion from given force constants (6 atoms): 2 s on 4 vCPUs (AMD EPYC).", "Together these used 2.9 vCPU-hours."]}}